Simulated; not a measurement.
{"formula": "Sr2V2O7", "space_group": "C2/m", "property": "infrared spectrum", "method": {"name": "r²SCAN, from the harmonic vibrations at Γ and the Born charges", "program": "dft", "known_error": "In our tests of r²SCAN on 200 measured infrared and Raman lines of 41 crystals, half of the frequencies were within 1.6% and nine in ten within 7%, soft ones worst, but no intensity was compared with a measurement."}, "notes": ["By symmetry, the optical modes are 8Ag + 7Bg, seen in Raman spectra alone; and 6Au + 9Bu, seen in infrared spectra alone.", "Only a few kinds of bond are examined in naming a mode's motion, so it may also stretch others.", "The lines are at their harmonic, transverse frequencies. Stability away from Γ wasn't calculated. Intensities are areas, averaged over directions and for a mole of the formula as it's written. A relative one has the largest as 100, and is null where symmetry forbids the line. Brackets give the direction of the field that is absorbed. Only the main shares of the kinetic energy are given.", "The remaining notes are on the crystal's structure and ground state.", "In our tests on thirteen oxides of pentavalent V, the gap in r²SCAN was from 13% narrower than the measured one to 30% wider, and more often wider."], "caution": "Some of these results are doubtful; see the notes after them.", "structure": {"cell": {"a": 7.604, "b": 9.711, "c": 4.994, "beta": 101.29}, "sites": [["Sr", "4g", 0, 0.3012, 0], ["V", "4i", 0.2186, 0, 0.4168], ["O", "2c", 0, 0, 0.5], ["O", "4i", 0.3717, 0, 0.7096], ["O", "8j", 0.2408, 0.143, 0.2331]], "relaxed_in": "r²SCAN", "starting_structure": "a calculated one from the Alexandria database"}, "values": {"infrared_active_lines": 15, "strongest_line_cm-1": 752, "its_intensity_km_per_mol": 3114, "total_intensity_km_per_mol": 9590, "highest_polar_longitudinal_frequency_cm-1": 965, "lines": [{"frequency_cm-1": 64, "symmetry": "Bg", "relative_intensity": null, "raman_active": true, "kinetic_energy": "Sr 84%"}, {"frequency_cm-1": 102, "symmetry": "Au (∥ b)", "relative_intensity": 3, "raman_active": false, "kinetic_energy": "O 69%, Sr 23%", "motion": "bends V₂O₇ groups"}, {"frequency_cm-1": 106, "symmetry": "Bu (⊥ b)", "relative_intensity": 1, "raman_active": false, "kinetic_energy": "O 89%", "motion": "bends V₂O₇ groups"}, {"frequency_cm-1": 109, "symmetry": "Ag", "relative_intensity": null, "raman_active": true, "kinetic_energy": "Sr 51%, O 30%, V 19%"}, {"frequency_cm-1": 124, "symmetry": "Bg", "relative_intensity": null, "raman_active": true, "kinetic_energy": "O 60%, V 27%", "motion": "turns V₂O₇ groups"}, {"frequency_cm-1": 149, "symmetry": "Bu (⊥ b)", "relative_intensity": 10, "raman_active": false, "kinetic_energy": "Sr 54%, O 27%, V 19%"}, {"frequency_cm-1": 150, "symmetry": "Bg", "relative_intensity": null, "raman_active": true, "kinetic_energy": "Sr 74%, O 26%"}, {"frequency_cm-1": 154, "symmetry": "Au (∥ b)", "relative_intensity": 0, "raman_active": false, "kinetic_energy": "O 100%", "motion": "bends V₂O₇ groups"}, {"frequency_cm-1": 183, "symmetry": "Ag", "relative_intensity": null, "raman_active": true, "kinetic_energy": "Sr 45%, O 40%, V 15%"}, {"frequency_cm-1": 186, "symmetry": "Bu (⊥ b)", "relative_intensity": 8, "raman_active": false, "kinetic_energy": "Sr 45%, O 30%, V 25%"}, {"frequency_cm-1": 228, "symmetry": "Au (∥ b)", "relative_intensity": 9, "raman_active": false, "kinetic_energy": "O 54%, Sr 31%"}, {"frequency_cm-1": 232, "symmetry": "Bg", "relative_intensity": null, "raman_active": true, "kinetic_energy": "O 52%, Sr 26%, V 22%", "motion": "turns V₂O₇ groups"}, {"frequency_cm-1": 256, "symmetry": "Ag", "relative_intensity": null, "raman_active": true, "kinetic_energy": "O 77%, V 21%", "motion": "bends V₂O₇ groups"}, {"frequency_cm-1": 296, "symmetry": "Ag", "relative_intensity": null, "raman_active": true, "kinetic_energy": "O 76%, V 22%", "motion": "bends V₂O₇ groups"}, {"frequency_cm-1": 304, "symmetry": "Bg", "relative_intensity": null, "raman_active": true, "kinetic_energy": "O 92%", "motion": "bends V₂O₇ groups"}, {"frequency_cm-1": 318, "symmetry": "Bu (⊥ b)", "relative_intensity": 3, "raman_active": false, "kinetic_energy": "O 86%", "motion": "bends V₂O₇ groups"}, {"frequency_cm-1": 335, "symmetry": "Bu (⊥ b)", "relative_intensity": 0, "raman_active": false, "kinetic_energy": "O 84%, V 16%", "motion": "bends V₂O₇ groups"}, {"frequency_cm-1": 361, "symmetry": "Ag", "relative_intensity": null, "raman_active": true, "kinetic_energy": "O 86%", "motion": "bends V₂O₇ groups"}, {"frequency_cm-1": 363, "symmetry": "Au (∥ b)", "relative_intensity": 0, "raman_active": false, "kinetic_energy": "O 87%", "motion": "bends V₂O₇ groups"}, {"frequency_cm-1": 379, "symmetry": "Bu (⊥ b)", "relative_intensity": 10, "raman_active": false, "kinetic_energy": "O 83%", "motion": "bends V₂O₇ groups"}, {"frequency_cm-1": 386, "symmetry": "Bg", "relative_intensity": null, "raman_active": true, "kinetic_energy": "O 92%", "motion": "bends V₂O₇ groups"}, {"frequency_cm-1": 422, "symmetry": "Au (∥ b)", "relative_intensity": 0, "raman_active": false, "kinetic_energy": "O 97%", "motion": "bends V₂O₇ groups"}, {"frequency_cm-1": 485, "symmetry": "Ag", "relative_intensity": null, "raman_active": true, "kinetic_energy": "V 63%, O 37%", "motion": "stretches V–O symmetrically"}, {"frequency_cm-1": 752, "symmetry": "Bu (⊥ b)", "relative_intensity": 100, "raman_active": false, "kinetic_energy": "O 78%, V 22%", "motion": "stretches V–O"}, {"frequency_cm-1": 821, "symmetry": "Au (∥ b)", "relative_intensity": 76, "raman_active": false, "kinetic_energy": "O 64%, V 36%", "motion": "stretches V–O antisymmetrically"}, {"frequency_cm-1": 837, "symmetry": "Bu (⊥ b)", "relative_intensity": 81, "raman_active": false, "kinetic_energy": "O 65%, V 35%", "motion": "stretches V–O antisymmetrically"}, {"frequency_cm-1": 850, "symmetry": "Ag", "relative_intensity": null, "raman_active": true, "kinetic_energy": "O 67%, V 32%", "motion": "stretches V–O antisymmetrically"}, {"frequency_cm-1": 866, "symmetry": "Bg", "relative_intensity": null, "raman_active": true, "kinetic_energy": "O 65%, V 35%", "motion": "stretches V–O antisymmetrically"}, {"frequency_cm-1": 911, "symmetry": "Ag", "relative_intensity": null, "raman_active": true, "kinetic_energy": "O 88%", "motion": "stretches V–O symmetrically"}, {"frequency_cm-1": 921, "symmetry": "Bu (⊥ b)", "relative_intensity": 5, "raman_active": false, "kinetic_energy": "O 99%", "motion": "stretches V–O"}]}, "ground_state": {"method": "r²SCAN", "program": "dft", "energy_above_hull_meV_per_atom": 26, "magnetic_order": "none"}, "notes_on_the_results": {"notes": ["The second strongest line, at 837 cm⁻¹, is 81% as strong as the strongest, so a small error could make them change places.", "The Born charges, as means over directions and each element's atoms, are 2.77 for Sr, 3.90 for V and −1.91 for O. A line's dipole needn't follow from the mean Born charges, since their principal values run from −5.62 to −0.54 for O.", "The remaining notes are on the crystal's structure and ground state.", "The crystal lies 26 meV per atom above another structure of this formula, in space group P4_1."]}, "run_times": {"this_property": ["r²SCAN DFPT Γ-point phonons, permittivity and Born charges with their ground state (11 atoms, 48 k-points, further k-points of its own for the field's response): 23 s on 16 vCPUs (AMD EPYC)."]}}